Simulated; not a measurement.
{"formula": "Ca2Mg2As3", "space_group": "C2/m", "property": "band gap", "method": {"name": "HSE06, without phonons or spin–orbit coupling, but for the values that name the coupling", "program": "dft", "known_error": "In our tests on 150 semiconductors to which it gave 1 to 4 eV, HSE06 missed the measured gap by 0.3 eV on average, and was up to about 1 eV too narrow in ionic ones."}, "notes": ["HSE06's band edges were sought on its k-mesh, at points where the ground state's bands lie at or near their edges, and where its own levels pointed to a narrower gap. So a place that symmetry doesn't fix is usually taken from those bands, and is only rough.", "Coordinates of k are in the reciprocal axes of the conventional cell."], "values": {"band_gap_eV": 1.04, "gap_type": "indirect", "valence_top_at": "zone-boundary point k = (1, 0, 0)", "conduction_bottom_at": "zone-boundary point k = (1, 0, −0.5)", "least_direct_gap_eV": 1.16, "least_direct_gap_at": "near k = (0.67, 0, −0.17)", "band_gap_with_spin_orbit_eV": 1.03}, "structure": {"cell": {"a": 15.812, "b": 4.328, "c": 11.949, "beta": 125.87}, "sites": [["Ca", "4i", 0.1178, 0, 0.4683], ["Ca", "4i", 0.2314, 0, 0.8289], ["Mg", "4i", 0.0876, 0, 0.1591], ["Mg", "4i", 0.4527, 0, 0.1828], ["As", "4i", 0.1261, 0, 0.9732], ["As", "4i", 0.3456, 0, 0.6874], ["As", "4i", 0.4174, 0, 0.3791]], "relaxed_in": "r²SCAN", "starting_structure": "a calculated one from the Alexandria database"}, "ground_state": {"method": "r²SCAN", "program": "dft", "energy_above_hull_meV_per_atom": 45, "band_gap_eV": 0.74, "magnetic_order": "none"}, "notes_on_the_results": {"notes": ["The gap with spin–orbit coupling is HSE06's, less the 0.01 eV that the coupling takes from the gap in r²SCAN on this structure."]}, "run_times": {"this_property": ["HSE06 single point with band energies (14 atoms, 54 k-points, bands at 7 k-points): 55 s on 16 vCPUs (AMD EPYC).", "r²SCAN+SOC single point with band energies (14 atoms, 54 k-points, with a search for the band edges over many further k-points): 25 s on 16 vCPUs (AMD EPYC).", "Together these used 21 vCPU-minutes.", "Of these, the runs added for a study of the band edges with spin–orbit coupling (methods run: r²SCAN+SOC) used 6.7 vCPU-minutes.", "A calculation may also rest on runs that weren't added for it."]}}